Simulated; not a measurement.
{"series": "Core levels of the products of the adsorption of HBr on TiN(111)", "what_changes": "how the surface is ended", "about": "These values are gathered from the members' own records, and the series may have further members that aren't given here. A pair of members is compared in the methods that have both. The methods disagree on it if two put it in opposite orders, each by more than any stated margin, and it's otherwise too close to tell if one is within that margin. Signs are counted likewise. A percentage is null where the mean size is within the margin. Agreement between methods doesn't show that they're right.", "quantities": [{"quantity": "Br 3d5/2 binding energy from the Fermi level, in eV", "methods_and_checks": ["Plane-wave PAW DFT in VASP 6.6.1, as the difference of total energies with and without a core hole, corrected on a surface for the hole's periodic images. Each functional takes the same structure, which r²SCAN+rVV10 in our DFT code relaxed, mostly from a learned potential's proposal. Each element's binding energies are tied to one measured line, so the functionals' agreement on their size shows little, and it's their changes between members that test them. The runs have a frozen core, and on our test molecules r²SCAN's 2p shifts of Al, Si, P and S were on average 6 to 7% larger than all-electron PySCF's, by up to 0.6 eV, and some metals' were off by as large a share or more. A small shift whose initial- and final-state parts nearly cancel can be off by a larger one. A member with unlike atoms of an element gives the sort that its note names. Unless the quantity names an element, that atom can be of another element from one member to the next, as the one that binds comes first. Outside metals each face has its own zero, its vacuum level, so a change of binding energy between faces includes that of their potentials, and spectra wouldn't show it as it stands. Members can differ in their site and coverage, and their own records have the known errors."], "members": [{"member": "TiN(111), with a full layer of NH in the places of the next N", "note": "3d5/2 of Br (which has no bond to the surface); its sort is unchecked against measurements", "r²SCAN": 67.53, "RPBE": 67.58, "PBEsol": 67.62}, {"member": "TiN(111), with a full layer of O in the places of the next N, and H on one O in three", "note": "3d5/2 of Br (which has no bond to the surface); its sort is unchecked against measurements", "r²SCAN": 67.96, "RPBE": 68.02, "PBEsol": 68.01}], "agreement": {"margin": 0.1, "all methods": {"on_each_member's_sign": {"agree": 2, "disagree": 0}, "on_each_pair's_order": {"agree": 1, "disagree": 0}}, "RPBE against r²SCAN": {"on_each_member's_sign": {"agree": 2, "disagree": 0}, "on_each_pair's_order": {"agree": 1, "disagree": 0}, "mean_difference": 0.055, "mean_absolute_difference_as_percent_of_the_mean_size": 0.1, "mean_absolute_difference_in_changes_between_members_as_percent_of_their_mean_size": 2.3}, "PBEsol against r²SCAN": {"on_each_member's_sign": {"agree": 2, "disagree": 0}, "on_each_pair's_order": {"agree": 1, "disagree": 0}, "mean_difference": 0.07, "mean_absolute_difference_as_percent_of_the_mean_size": 0.1, "mean_absolute_difference_in_changes_between_members_as_percent_of_their_mean_size": 9.3}}}, {"quantity": "shift from free HBr's Br bonded to H, in eV", "methods_and_checks": ["Plane-wave PAW DFT in VASP 6.6.1, as the difference of total energies with and without a core hole, corrected on a surface for the hole's periodic images. Each functional takes the same structure, which r²SCAN+rVV10 in our DFT code relaxed, mostly from a learned potential's proposal. Each element's binding energies are tied to one measured line, so the functionals' agreement on their size shows little, and it's their changes between members that test them. The runs have a frozen core, and on our test molecules r²SCAN's 2p shifts of Al, Si, P and S were on average 6 to 7% larger than all-electron PySCF's, by up to 0.6 eV, and some metals' were off by as large a share or more. A small shift whose initial- and final-state parts nearly cancel can be off by a larger one. A member with unlike atoms of an element gives the sort that its note names. Unless the quantity names an element, that atom can be of another element from one member to the next, as the one that binds comes first. Outside metals each face has its own zero, its vacuum level, so a change of binding energy between faces includes that of their potentials, and spectra wouldn't show it as it stands. Members can differ in their site and coverage, and their own records have the known errors."], "members": [{"member": "TiN(111), with a full layer of NH in the places of the next N", "note": "3d5/2 of Br (which has no bond to the surface); counted from free HBr's Br bonded to H; its sort is unchecked against measurements", "r²SCAN": -7.39, "RPBE": -7.39, "PBEsol": -7.2}, {"member": "TiN(111), with a full layer of O in the places of the next N, and H on one O in three", "note": "3d5/2 of Br (which has no bond to the surface); counted from free HBr's Br bonded to H; its sort is unchecked against measurements", "r²SCAN": -5.92, "RPBE": -5.99, "PBEsol": -5.79}], "agreement": {"margin": 0.1, "all methods": {"on_each_member's_sign": {"agree": 2, "disagree": 0}, "on_each_pair's_order": {"agree": 1, "disagree": 0}}, "RPBE against r²SCAN": {"on_each_member's_sign": {"agree": 2, "disagree": 0}, "on_each_pair's_order": {"agree": 1, "disagree": 0}, "mean_difference": -0.035, "mean_absolute_difference_as_percent_of_the_mean_size": 0.5, "mean_absolute_difference_in_changes_between_members_as_percent_of_their_mean_size": 4.8}, "PBEsol against r²SCAN": {"on_each_member's_sign": {"agree": 2, "disagree": 0}, "on_each_pair's_order": {"agree": 1, "disagree": 0}, "mean_difference": 0.16, "mean_absolute_difference_as_percent_of_the_mean_size": 2.4, "mean_absolute_difference_in_changes_between_members_as_percent_of_their_mean_size": 4.1}}}]}